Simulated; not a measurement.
{"formula": "Rh6IrAl", "space_group": "P4/mmm", "property": "optical response and colour of a metal", "method": {"name": "r²SCAN", "program": "dft", "known_error": "In our tests on 21 metals, its reflectance near 633 nm missed the measured one by 4 percentage points in the median, but by 19 to 28 in copper, TiN and AuAl₂, and in an earlier test by 38 in VN."}, "notes": ["The spectrum is that of independent particles, without local fields or spin–orbit coupling. The free electrons' damping isn't calculated, but taken as 0.1 eV. The transitions between bands are smeared by 0.1 eV, and their lifetimes, which would smooth peaks and dips, are left out.", "A reflectance is a flat surface's at normal incidence, and the colour is that of its mirror reflection in daylight. They and ε are means over polarisations. The film is free-standing and has that mean ε, and the sunlight is AM1.5G. The sphere is far smaller than the wavelength, and a value for a range is a mean over photon energy.", "The lowest plasmon is taken as the first energy at which ε₁ rises through zero with an ε₂ under 2, or under 5 if that zero is sharp. The strongest peak of energy loss can lie far higher. Over 8 eV ε₁ often grazes zero, so the plasmon can be many eV wide, and another zero could have counted. Its energy hasn't been tested against measurement."], "values": {"unscreened_plasma_energy_of_free_electrons_eV": 5.22, "least_unscreened_plasma_energy_over_polarisations_eV": 3.77, "polarisation_of_plasmon_and_onset": "across c", "lowest_plasmon_eV": 22.84, "interband_onset_eV": null, "reflectance_percent": {"450 nm": 70, "550 nm": 77, "633 nm": 78, "650 nm": 78}, "permittivity_at_633_nm": {"ε1": -30, "ε2": 38}, "interband_ε2": {"0.5 eV": 139, "0.75 eV": 97, "1 eV": 87, "1.25 eV": 88, "1.5 eV": 65, "2 eV": 35, "3 eV": 18, "5 eV": 5.5}, "plasmonic_quality_−ε1/ε2_at_633_nm": 0.79, "colour_CIELAB": {"L*": 90, "a*": 0, "b*": 5, "C*": 5}, "sunlight_absorbed_by_an_opaque_piece_percent": 24, "daylight_through_a_10_nm_film_percent": 11, "width_of_hyperbolic_range_eV": 0.0, "absorption_of_a_small_sphere_in_water_um2_per_um3": {"400 to 700 nm": 8.2, "700 to 1350 nm": 1.8}, "mean_interband_ε2_from_800_to_2500_nm": 92}, "structure": {"cell": {"a": 3.797, "c": 7.633}, "sites": [["Rh", "1a", 0, 0, 0], ["Rh", "1b", 0, 0, 0.5], ["Rh", "4i", 0, 0.5, 0.2473], ["Ir", "1c", 0.5, 0.5, 0], ["Al", "1d", 0.5, 0.5, 0.5]], "relaxed_in": "r²SCAN", "starting_structure": "a calculated one from the Alexandria database"}, "ground_state": {"method": "r²SCAN", "program": "dft", "energy_above_hull_meV_per_atom": 30, "magnetic_order": "none"}, "notes_on_the_results": {"notes": ["The free electrons' plasma energy is 5.22 eV (5.8 across c and 3.8 along c). The plasmon is given for light polarised across c, where the crystal conducts best. That polarisation's ε₁ first rises through zero at 8.45 eV, but with an ε₂ of 2.7 that is too damped to count as a plasmon. With such a loss a zero counts only if its width is under a fifth of its energy, and this one's width is 3.32 eV. The lowest zero that is sharp, or has little loss, is the plasmon at 22.84 eV.", "For light polarised across c, the ε₂ of the transitions between bands is already over 1 at 0.3 eV, the lowest energy that is looked at, so no onset is given. A clear window, in which it stays under 1 just above the plasmon, is looked for only where the plasmon lies under 5 eV.", "The absorption of a small sphere of it in water has no strong, clear peak between 0.5 and 5 eV, but rises to 85 μm² per μm³ by 5 eV. The sphere's plasmon needs ε₁ near −3.5 and a small ε₂.", "From 0.58 eV to 1.27 eV, ε₁ is negative for one polarisation and positive for another. But to count as hyperbolic it has to be larger in size than ε₂ in both, and no such range is 0.05 eV wide. Within that stretch it comes nearest at 0.84 eV, where ε is −45 + 98i across c and 36 + 89i along c."]}, "run_times": {"this_property": ["r²SCAN single point with independent-particle optics (8 atoms, 512 k-points, 133 bands, k·p interpolation between the k-points): 1.8 min on 4 vCPUs (AMD EPYC)."]}}